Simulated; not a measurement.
{"formula": "Sr2Rh5B4", "space_group": "Fmmm", "property": "phonon-limited electrical resistivity", "method": {"name": "Harmonic phonons and their coupling to the electrons by linear response in r²SCAN, without spin–orbit coupling, and then the Boltzmann equation, whose result our own script scales to the converged plasma energy", "program": "dft", "known_error": "In our tests it gave 0.35 to 1.6 times the measured resistivities of 37 compounds, and typically 0.85 times."}, "notes": ["The mesh of phonons stands for a supercell 11 Å wide. The electrons' smearing of 0.4 eV, with which the phonons were calculated, can hide a weak charge-density wave. For the sums over the Fermi surface, the phonons and their coupling were interpolated onto a much denser mesh.", "The resistivity that is given without an axis is the inverse of the conductivity's mean over directions, the mean free path is a mean too, and the plasma energy a root mean square.", "The mean free path isn't scaled to the converged plasma energy, and its convergence with the mesh for the Fermi surface wasn't checked. With an eighth of the points on the mesh for the Fermi surface, the resistivity comes out within 1%, and the wire's differs by under 1%. The full mesh's density of states is within 3% of the converged one. The phonons' own mesh wasn't refined.", "In our tests on 20 superconductors, λ in r²SCAN was typically 1.5 times the value inferred from experiment."], "caution": "Some of these results are doubtful; see the notes after them.", "structure": {"cell": {"a": 5.54, "b": 10.062, "c": 11.257}, "sites": [["Sr", "8i", 0, 0, 0.3562], ["Rh", "4a", 0, 0, 0], ["Rh", "8e", 0.25, 0.25, 0], ["Rh", "8f", 0.25, 0.25, 0.25], ["B", "16m", 0, 0.1649, 0.1281]], "relaxed_in": "r²SCAN", "starting_structure": "a calculated one from the Materials Project"}, "values": {"resistivity_300K_microohm_cm": 45, "resistivity_by_axis_300K_microohm_cm": {"a": 44, "b": 45, "c": 46}, "resistivity_rise_300K_percent_per_K": 0.42, "resistivity_77K_microohm_cm": 4.8, "resistivity_of_8nm_wire_along_best_of_three_axes_300K_microohm_cm": 61, "current_weighted_mean_free_path_300K_nm": 6.4, "drude_lifetime_300K_fs": 9.8, "electronic_thermal_conductivity_by_wiedemann_franz_300K_W_per_m_K": 16, "plasma_energy_eV": 3.3, "plasma_energy_by_axis_eV": {"a": 3.5, "b": 3.2, "c": 3.4}, "root_mean_square_fermi_speed_1e6_m_per_s": 0.38, "states_of_both_spins_at_fermi_level_per_eV_per_atom": 0.43, "electron_phonon_coupling_lambda": 0.65, "transport_electron_phonon_coupling": 0.53, "phonon_energy_below_which_half_of_the_transport_coupling_lies_meV": 23, "phonon_energy_below_which_half_of_the_resistivity_at_77K_lies_meV": 16}, "ground_state": {"method": "r²SCAN", "program": "dft", "energy_above_hull_meV_per_atom": 1, "magnetic_order": "none"}, "notes_on_the_results": {"notes": ["In μΩ cm, the resistivity is 1207 times the transport coupling, λ_tr, over the square of the plasma energy in eV, times 0.86 for how fully 300 K excites the phonons, and times 0.92 for the rest: the current favours the states that scatter least, and the bands change within kT of the Fermi level. The rise with temperature and the value at 77 K are by Ziman's formula, which at 77 K lay 10 to 80% above the full Boltzmann equation in our tests.", "The wire is a square one along b, the best of three directions at right angles, whose walls scatter every electron diffusely. Wires in other directions may differ: in our two tests on cubic metals, they gave up to 7% more in NiAl, and about twice as much in ReO₃.", "The Fermi level lies on a narrow peak, where the density of states is 31% above its mean over about 0.2 eV either way. The smeared phonons don't feel that peak, and scattering would wash it out, so λ may be too high."]}, "run_times": {"this_property": ["r²SCAN single point (11 atoms, 4×4×4 k-mesh): 4 s on 4 vCPUs (AMD EPYC 9R45).", "r²SCAN single point (11 atoms, 640 k-points): 9 s on 16 vCPUs (AMD EPYC).", "r²SCAN relaxation (11 atoms, 256 k-points, 3 steps): 15 s on 4 vCPUs (Intel Xeon 6975P-C).", "r²SCAN DFPT electron–phonon coupling with its ground state, Boltzmann resistivity and Eliashberg equations (11 atoms, 6×6×6 k-mesh, 2×2×2 q-mesh, 16×16×16 fine k- and q-mesh): 20 min on 60 vCPUs (Intel Xeon).", "Together these used 20 vCPU-hours."]}}